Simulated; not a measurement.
{"material": "amorphous SiO₂/largely crystalline HfO₂ with an oxide layer of Ge", "family": "dipole layers between amorphous silica and largely crystalline hafnia", "design": {"dopant": "Ge", "codopant": null, "share": 50}, "added_cations_1e14_per_cm2": {"Ge": 7.26}, "method": "Learned potentials made this structure. NEP89 quenched the two films, and PET-MAD relaxed them, and then, with every mass set to 25 u, melted the middle of the stack at 5000 K, held it at 3200 K for 4.5 ps, cooled it to 1400 K in 9 ps and then to 100 K, and relaxed it. r²SCAN at 500 eV (PAW, Γ point, dipole correction) then relaxed it for up to 12 steps, towards 0.12 eV/Å. Atoms tagged 0 stayed where the potentials put them, and those tagged 2 moved as one body. The undoped stacks' and crystalline oxides' values were calculated beforehand in the DFT code, with the same PAW files. A threshold shift is the vacuum step of a blank, which is the same stack with a layer of HfO₂, less this stack's.", "check_against_measurements": "This method missed its check: for six elements, differences between mean shifts were 0.32 V off, where 0.25 was allowed and predicting no change gives 0.44. That supports a large change's direction, and not its size. The other quantities are unchecked. No measured shift was compared for Ge.", "limits": "There is no silicon channel, gate metal or fixed charge, and the layer was put at the interface by hand. The potentials have no explicit long-range electrostatics. PET-MAD's energies favour large dipoles more than r²SCAN's do, so it probably exaggerates differences between layers. The slab's free faces can set its gap. The melt's height is fixed by an assumed volume for each oxide, which the added thickness mostly repeats.", "note": "This is one small glass. Its step scatters from glass to glass by 0.6 to 1.2 V, depending on the layer, so only the mean of many is a prediction. A state's shares are as the DFT code divides it among the atoms, and another division would give other shares.", "zero_of_the_shifts": "The blank only adds HfO₂ to HfO₂, which should shift nothing, yet its vacuum step lies 0.26 ± 0.05 V from that of the stack with no layer, for an unknown cause. So the zero of these shifts is unsure by about that much, and those from the blank were mostly more negative than the measured ones.", "threshold_shift_of_all_cells_V": {"mean": 0.011, "standard_error": 0.078, "cells": 122, "mean_from_the_stack_with_no_layer": 0.277}, "left_out_of_the_mean_because": "the gap was under 0.2 eV", "r2SCAN": {"vacuum_step_hafnia_less_silica_eV": -4.016, "slab_gap_eV": 0.029, "highest_filled_state_shares": {"O": 0.95, "Si": 0.04, "Hf": 0.0, "Ge": 0.01}, "lowest_empty_state_shares": {"O": 0.56, "Si": 0.01, "Hf": 0.13, "Ge": 0.31}, "threshold_shift_V": 2.013, "largest_force_left_eV_per_angstrom": 0.105, "dopants": {"Ge": {"effective_coordination_number": 4.59, "oxygen_bond_angstrom": 1.822, "share_of_its_oxygens_on_Si": 0.24, "share_of_its_oxygens_on_Hf": 0.73}}, "Si_O_Si_bridges": 42, "oxygens_on_one_Si": 12, "O_O_bonds": 0}, "structure_from_the_learned_potentials": {"cell_angstrom": [10.5, 10.5, 30.0], "elements": "O O Si O Si Si Si O O O O Si O O O O O O O Si O Si O Si O Si Si O O Si O Si O O O O O Si O O Si O Si Si O O Si O O O O Si Si O O O Si O Si O O O O O O O O Si O Si Si O Hf O O Hf O Hf O O Hf O Hf O O O O O Hf Hf O O Hf O O O O Hf O O Hf O O O O O O O Hf Hf O O O O Hf O Hf O Hf Hf O O Hf Hf Hf O O Hf O O Hf O Hf O O O O Hf O Hf O O O O Ge O Ge O Ge O O O Ge O O Ge O O O O O O Ge O O Ge O Ge", "tags": "011100011011011010010101011011011011110001000101111110110001100010011101221111111222212112211211212112111122122121222221122211212222211122112121111111111111111111111111", "positions_angstrom": [[1.367, 3.552, 9.312], [1.756, 5.767, 10.977], [6.758, 5.097, 9.847], [4.207, 5.546, 12.367], [2.68, 0.043, 7.517], [1.785, 3.06, 7.816], [7.221, 2.867, 6.201], [4.794, 10.032, 14.363], [8.878, 9.856, 11.188], [1.906, 1.447, 7.749], [5.425, 7.686, 13.014], [4.048, 10.272, 15.764], [5.672, 4.278, 8.904], [9.239, 8.316, 14.064], [3.092, 9.011, 16.053], [3.459, 10.0, 8.863], [5.515, 4.739, 14.558], [0.466, 3.497, 6.891], [2.461, 7.602, 8.843], [1.691, 3.177, 13.32], [6.526, 1.433, 5.8], [9.956, 6.91, 14.422], [8.234, 2.994, 7.553], [8.015, 0.188, 12.273], [9.153, 5.465, 6.823], [4.892, 6.886, 11.71], [7.117, 3.068, 12.147], [6.089, 9.77, 7.034], [7.393, 1.543, 11.712], [5.935, 8.925, 13.904], [8.081, 5.749, 9.142], [10.241, 9.033, 10.995], [1.761, 3.121, 11.724], [5.876, 3.805, 6.414], [1.319, 1.706, 13.893], [9.963, 7.428, 11.061], [6.022, 6.276, 10.714], [1.159, 4.239, 10.72], [10.291, 7.312, 8.136], [7.688, 7.738, 7.611], [4.943, 3.433, 7.724], [8.598, 0.47, 17.622], [8.811, 6.591, 7.944], [9.366, 3.856, 6.671], [3.839, 0.305, 6.369], [3.914, 7.963, 10.95], [5.399, 0.698, 6.766], [3.155, 3.654, 13.843], [8.934, 5.657, 14.409], [6.354, 6.551, 19.074], [2.941, 1.034, 15.729], [0.333, 6.233, 11.684], [9.346, 4.087, 14.24], [5.242, 8.067, 8.824], [7.35, 4.024, 10.894], [0.407, 4.043, 13.775], [3.756, 8.474, 9.395], [8.5, 3.417, 5.281], [6.584, 8.789, 8.201], [5.538, 3.186, 12.579], [0.558, 6.618, 13.255], [1.533, 9.385, 7.22], [3.312, 3.668, 7.514], [7.314, 9.8, 9.25], [6.908, 9.754, 12.946], [0.505, 9.265, 9.613], [5.182, 1.82, 7.956], [1.351, 0.979, 15.31], [10.171, 4.763, 11.257], [4.58, 4.287, 13.303], [1.046, 8.33, 8.399], [0.67, 9.459, 12.291], [8.463, 9.584, 23.184], [4.965, 0.52, 24.712], [1.586, 1.377, 21.034], [1.582, 5.093, 19.21], [8.369, 6.938, 17.514], [3.284, 7.641, 17.4], [6.323, 4.173, 19.349], [4.918, 9.237, 20.908], [8.033, 5.266, 18.828], [10.21, 5.452, 22.903], [1.458, 4.333, 23.188], [3.213, 0.196, 22.9], [3.211, 5.443, 22.894], [8.384, 6.659, 20.532], [10.213, 0.201, 22.892], [8.639, 3.24, 18.059], [2.786, 2.641, 17.367], [6.712, 6.919, 24.285], [1.46, 0.518, 24.713], [1.486, 6.904, 17.975], [5.06, 10.401, 18.969], [1.458, 2.96, 24.662], [2.886, 9.198, 19.116], [10.087, 5.61, 18.72], [4.957, 2.962, 24.666], [6.309, 7.203, 16.898], [3.21, 2.918, 22.706], [5.04, 6.746, 21.139], [10.19, 2.413, 20.636], [8.459, 5.772, 24.719], [6.85, 5.116, 16.93], [1.42, 9.21, 21.07], [1.451, 4.018, 21.041], [1.416, 6.678, 20.659], [10.211, 8.175, 22.706], [6.711, 8.173, 22.702], [6.708, 2.579, 20.559], [10.212, 6.922, 24.291], [4.962, 5.77, 24.708], [4.519, 6.433, 16.544], [10.213, 2.925, 22.705], [6.362, 1.624, 18.698], [3.212, 6.917, 24.281], [3.212, 8.169, 22.697], [10.213, 1.668, 24.286], [6.713, 0.2, 22.895], [6.712, 1.666, 24.29], [3.214, 7.816, 20.68], [10.469, 0.478, 19.459], [8.463, 0.518, 24.712], [1.462, 9.583, 23.184], [3.212, 1.666, 24.29], [10.13, 7.656, 20.684], [8.536, 3.837, 20.872], [8.461, 8.214, 24.658], [3.236, 2.553, 20.668], [4.961, 8.211, 24.656], [8.464, 2.96, 24.66], [4.961, 4.329, 23.187], [6.712, 5.448, 22.896], [8.462, 4.335, 23.19], [9.997, 8.518, 18.825], [6.518, 8.321, 15.302], [3.175, 3.728, 19.035], [1.464, 8.212, 24.657], [4.963, 9.583, 23.184], [4.951, 1.447, 20.664], [6.716, 8.001, 20.586], [1.464, 5.771, 24.714], [8.378, 1.324, 20.404], [6.707, 2.921, 22.709], [8.665, 9.235, 20.992], [5.888, 3.948, 16.049], [3.539, 6.195, 19.258], [10.358, 3.267, 17.186], [4.929, 0.277, 17.008], [10.186, 7.149, 17.593], [0.479, 3.119, 18.93], [1.433, 4.211, 17.049], [8.192, 3.424, 13.339], [1.671, 0.001, 19.797], [0.65, 10.056, 15.166], [4.382, 3.365, 16.669], [7.572, 1.871, 17.432], [2.922, 1.149, 18.904], [7.005, 9.56, 19.242], [6.832, 2.43, 15.97], [0.834, 1.774, 16.652], [5.058, 8.441, 18.094], [4.747, 4.083, 21.109], [8.717, 10.294, 19.349], [0.12, 7.079, 15.891], [9.099, 0.555, 13.47], [10.203, 9.738, 13.728], [9.409, 3.388, 15.708], [5.071, 5.421, 19.904]]}, "structure_after_r2SCAN": {"cell_angstrom": [10.5, 10.5, 30.0], "elements": "O O Si O Si Si Si O O O O Si O O O O O O O Si O Si O Si O Si Si O O Si O Si O O O O O Si O O Si O Si Si O O Si O O O O Si Si O O O Si O Si O O O O O O O O Si O Si Si O Hf O O Hf O Hf O O Hf O Hf O O O O O Hf Hf O O Hf O O O O Hf O O Hf O O O O O O O Hf Hf O O O O Hf O Hf O Hf Hf O O Hf Hf Hf O O Hf O O Hf O Hf O O O O Hf O Hf O O O O Ge O Ge O Ge O O O Ge O O Ge O O O O O O Ge O O Ge O Ge", "tags": "011100011011011010010101011011011011110001000101111110110001100010011101221111111222212112211211212112111122122121222221122211212222211122112121111111111111111111111111", "positions_angstrom": [[1.367, 3.552, 9.312], [1.857, 5.665, 11.031], [6.784, 5.057, 9.838], [4.261, 5.509, 12.452], [2.68, 0.043, 7.517], [1.785, 3.06, 7.816], [7.221, 2.867, 6.201], [4.799, 9.814, 14.458], [8.891, 9.697, 11.307], [1.906, 1.447, 7.749], [5.512, 7.627, 12.979], [4.074, 10.036, 15.857], [5.672, 4.278, 8.904], [9.314, 8.189, 14.122], [3.102, 8.795, 16.184], [3.459, 10.0, 8.863], [5.572, 4.545, 14.617], [0.466, 3.497, 6.891], [2.461, 7.602, 8.843], [1.77, 3.052, 13.33], [6.526, 1.433, 5.8], [10.058, 6.797, 14.464], [8.234, 2.994, 7.553], [8.059, 0.115, 12.336], [9.153, 5.465, 6.823], [4.906, 6.837, 11.698], [7.198, 3.017, 12.135], [6.089, 9.77, 7.034], [7.481, 1.48, 11.753], [5.993, 8.799, 13.948], [8.081, 5.749, 9.142], [10.284, 8.964, 10.999], [1.797, 3.008, 11.732], [5.876, 3.805, 6.414], [1.45, 1.576, 13.924], [10.089, 7.349, 11.07], [6.021, 6.201, 10.721], [1.213, 4.16, 10.752], [10.291, 7.312, 8.136], [7.688, 7.738, 7.611], [4.943, 3.433, 7.724], [8.64, 0.147, 17.654], [8.811, 6.591, 7.944], [9.366, 3.856, 6.671], [3.839, 0.305, 6.369], [3.916, 7.914, 10.956], [5.399, 0.698, 6.766], [3.232, 3.54, 13.838], [9.036, 5.548, 14.468], [6.393, 6.254, 19.094], [2.994, 0.811, 15.799], [0.438, 6.159, 11.717], [9.423, 3.975, 14.285], [5.242, 8.067, 8.824], [7.414, 3.984, 10.888], [0.487, 3.894, 13.837], [3.756, 8.474, 9.395], [8.5, 3.417, 5.281], [6.584, 8.789, 8.201], [5.614, 3.138, 12.554], [0.657, 6.519, 13.299], [1.533, 9.385, 7.22], [3.312, 3.668, 7.514], [7.314, 9.8, 9.25], [6.951, 9.752, 13.104], [0.505, 9.265, 9.613], [5.182, 1.82, 7.956], [1.42, 0.8, 15.306], [10.247, 4.697, 11.326], [4.646, 4.203, 13.308], [1.046, 8.33, 8.399], [0.731, 9.38, 12.292], [8.561, 9.077, 23.278], [5.063, 0.012, 24.806], [1.688, 0.957, 21.143], [1.656, 4.735, 19.292], [8.447, 6.657, 17.506], [3.34, 7.361, 17.446], [6.49, 3.879, 19.484], [5.004, 8.808, 20.999], [8.088, 4.99, 18.745], [10.308, 4.944, 22.997], [1.557, 3.825, 23.282], [3.311, -0.311, 22.994], [3.309, 4.936, 22.988], [8.438, 6.238, 20.566], [10.311, -0.306, 22.986], [8.685, 2.941, 18.109], [2.87, 2.338, 17.434], [6.811, 6.412, 24.379], [1.559, 0.011, 24.807], [1.563, 6.593, 18.075], [5.146, 10.076, 19.038], [1.556, 2.453, 24.756], [2.988, 8.834, 19.225], [10.149, 5.325, 18.779], [5.056, 2.454, 24.76], [6.354, 6.957, 16.892], [3.309, 2.41, 22.8], [5.153, 6.326, 21.244], [10.279, 2.006, 20.709], [8.558, 5.264, 24.813], [6.881, 4.837, 16.961], [1.51, 8.791, 21.16], [1.559, 3.586, 21.137], [1.492, 6.274, 20.758], [10.31, 7.667, 22.8], [6.81, 7.666, 22.796], [6.826, 2.205, 20.632], [10.311, 6.414, 24.385], [5.06, 5.263, 24.802], [4.574, 6.195, 16.546], [10.311, 2.418, 22.799], [6.438, 1.326, 18.763], [3.311, 6.409, 24.375], [3.31, 7.662, 22.791], [10.312, 1.161, 24.38], [6.812, -0.307, 22.989], [6.811, 1.159, 24.384], [3.301, 7.409, 20.758], [10.566, 0.112, 19.528], [8.561, 0.011, 24.806], [1.56, 9.076, 23.278], [3.31, 1.159, 24.384], [10.181, 7.23, 20.74], [8.641, 3.344, 21.093], [8.56, 7.706, 24.752], [3.323, 2.153, 20.736], [5.059, 7.704, 24.75], [8.562, 2.453, 24.754], [5.06, 3.821, 23.281], [6.811, 4.94, 22.99], [8.56, 3.828, 23.284], [10.041, 8.187, 18.913], [6.558, 8.119, 15.331], [3.25, 3.369, 19.129], [1.562, 7.704, 24.751], [5.062, 9.075, 23.278], [5.054, 1.048, 20.744], [6.812, 7.62, 20.659], [1.562, 5.263, 24.808], [8.463, 0.913, 20.458], [6.805, 2.414, 22.803], [8.726, 8.781, 21.108], [5.939, 3.668, 16.054], [3.636, 5.826, 19.334], [10.426, 3.022, 17.242], [4.962, 0.033, 17.103], [10.279, 6.87, 17.634], [0.507, 2.814, 19.016], [1.535, 3.939, 17.177], [8.25, 3.354, 13.374], [1.756, -0.389, 19.888], [0.737, 9.883, 15.132], [4.45, 3.117, 16.746], [7.628, 1.562, 17.47], [3.005, 0.806, 18.982], [7.077, 9.205, 19.331], [6.89, 2.151, 16.006], [0.882, 1.554, 16.67], [5.126, 8.164, 18.098], [4.851, 3.662, 21.183], [8.811, 9.912, 19.362], [0.236, 6.946, 15.943], [9.173, 0.468, 13.524], [10.245, 9.615, 13.712], [9.48, 3.318, 15.787], [5.181, 5.051, 19.987]]}, "run_times": ["melt and quench of 2 cells with the learned potential PET-MAD, 64 runs (168 atoms): 2,081 to 5,471 s each on 4 vCPUs (AMD EPYC, Intel Xeon).", "r²SCAN relaxation, 127 runs (168 atoms): 105 to 749 s each on 16 vCPUs (AMD EPYC, Intel Xeon).", "HSE06 single point, 4 runs (168 atoms): 431 to 1,491 s each on 16 vCPUs (AMD EPYC, Intel Xeon)."]}